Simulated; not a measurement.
{"formula": "Y2Rh3Ge", "space_group": "R-3m", "property": "electric field gradients and quadrupole couplings", "method": {"name": "r²SCAN", "program": "dft", "known_error": "In our tests on 74 crystals, 83 quadrupole couplings of various elements lay typically 10% from the measured ones, and within 25% four times in five, though small ones can be far off."}, "notes": ["The gradients are for atoms at rest. Vzz is the tensor's principal value of largest size. A coupling is the size of eQVzz/h, for the isotope's tabulated quadrupole moment Q (Stone, IAEA, INDC(NDS)-0833, 2021)."], "caution": "Some of these results are doubtful; see the notes after them.", "values": {"sites": {"Y": {"Vzz_1e21_V_per_m2": 2.98, "asymmetry": 0.0}, "Rh": {"Vzz_1e21_V_per_m2": 8.77, "asymmetry": 0.79}, "Ge": {"Vzz_1e21_V_per_m2": -6.56, "asymmetry": 0.0, "Vzz_axis": "along c", "isotope": "73Ge", "quadrupole_coupling_size_MHz": 31.1, "highest_NQR_line_MHz": 5.19}}}, "structure": {"cell": {"a": 5.571, "c": 11.824}, "sites": [["Y", "6c", 0, 0, 0.3705], ["Rh", "9d", 0.5, 0, 0.5], ["Ge", "3a", 0, 0, 0]], "relaxed_in": "r²SCAN", "starting_structure": "a calculated one from the Materials Project"}, "ground_state": {"method": "r²SCAN", "program": "dft", "energy_above_hull_meV_per_atom": 0, "magnetic_order": "none"}, "notes_on_the_results": {"notes": ["By Löwdin's projections, Ge's p orbital along the axis of Vzz holds 1.04 electrons, and the two across it 0.99 each on average. These counts move charge from anions to cations, so they compare only between sites with like neighbours, and to about 0.03 electron. So small an imbalance says little about the gradient.", "At Y and Rh, a coarser mesh of k-points may change the gradient by up to a quarter, or by 0.04 × 10²¹ V/m² where it is small."]}, "run_times": {"this_property": ["r²SCAN single point with electric field gradients (6 atoms, 16×16×16 k-mesh): 7 s on 16 vCPUs (AMD EPYC).", "r²SCAN single point with electric field gradients (6 atoms, 13×13×13 k-mesh): 17 s on 4 vCPUs (AMD EPYC).", "r²SCAN single point (6 atoms, 10×10×10 k-mesh): 12 s on 4 vCPUs (AMD EPYC).", "Together these used 3.8 vCPU-minutes."]}}